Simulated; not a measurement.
{"formula": "La2Sc2O5", "space_group": "Imma", "property": "band gap", "method": {"name": "HSE06, without phonons or spin–orbit coupling", "program": "dft", "known_error": "In our tests HSE06 closed several narrow gaps, of up to 0.3 eV, and an optical one of 0.75 eV. A zero can also be false where the real crystal has a lower symmetry."}, "notes": ["The calculation keeps the crystal's symmetry, so it could miss a gap that needs orbitals or charges to order, or atoms to pair."], "caution": "The crystal's structure or ground state is in some doubt; see the notes after the results.", "structure": {"cell": {"a": 5.679, "b": 16.075, "c": 5.738}, "sites": [["La", "8h", 0, 0.1278, 0.4915], ["Sc", "4a", 0, 0, 0], ["Sc", "4e", 0, 0.25, 0.9809], ["O", "4c", 0.25, 0.25, 0.25], ["O", "8g", 0.25, 0.0313, 0.25], ["O", "8h", 0, 0.1257, 0.9067]], "relaxed_in": "r²SCAN", "starting_structure": "a calculated one from the Alexandria database"}, "values": {"band_gap_eV": 0.0}, "ground_state": {"method": "r²SCAN", "program": "dft", "energy_above_hull_meV_per_atom": 88, "band_gap_eV": 0.0, "magnetic_order": "none"}, "notes_on_the_results": {"notes": ["The bands touch, cross or nearly do, so any gap is under 0.05 eV.", "The band edges aren't followed once the gap has closed, so how far the bands overlap or have crossed is unknown.", "The remaining notes are on the crystal's structure and ground state.", "The ground state's bands, in r²SCAN, touch or overlap only slightly, and that functional can close a real gap."]}, "run_times": {"this_property": ["HSE06 single point with band energies (18 atoms, 64 k-points, bands at 10 k-points): 39 s on 16 vCPUs (AMD EPYC)."]}}